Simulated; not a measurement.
{"formula": "KInBr3", "space_group": "P-3", "property": "doping limits", "method": {"name": "r²SCAN+rVV10 supercells of the charged native defects, at one k-point, corrected for their size, and set against HSE06's band edges", "program": "VASP 6.6.1, with our DFT code for the band edges and the permittivity, and pydefect 0.10.1 for the correction", "known_error": "Where two crystals' limits differed by 0.75 eV or more, the one with the lower value had reached the higher measured carrier density in 26 of 26 p-type pairs, mostly against three oxides, and 36 of 47 n-type ones, and in wide gaps the limits can be too hopeful by 0.7 eV or more."}, "notes": ["The limits are from vacancies of K, In and Br; the vacancy of a whole In₂ group; interstitial K, In and Br; the antisites K on In, K on Br, In on K, In on Br, Br on K and Br on In. Net charges are in brackets, with any spin. The elements' usual charges are no guide here, so each is taken with its electrons paired at growing charges of both signs, up to one that is too great for it, and beyond 4 only as far as its ions' full charges lead. One that involves only K keeps its usual charge, though. Unpaired electrons are tried where one of those states has a level for them. A listed state needn't be the defect's stable one anywhere in the gap, and at a high charge may include carriers that the host traps beside it. A defect that rebuilds its bonds in a way that wasn't calculated may cost less, which would make a limit too hopeful. No group was calculated as an interstitial. The supercell has 60 atoms, and its images lie 13.7 Å apart. There, at one mean-value k-point, away from Γ, VASP relaxed 158 defect structures with PBEsol, and then, with r²SCAN+rVV10, each defect's best at each charge that it held. A relaxation stops, often at its first step in the second functional, once it is predicted to gain under 4 meV more in the first or 8 meV in the second, and that gain is counted. One that runs out of steps may have up to 50 meV left. The size correction (after Kumagai and Oba) uses a static permittivity of 6.9 to 7.7 by axis.", "A limit is the Fermi level at which the first of these native defects costs nothing, and says nothing of whether a dopant dissolves or is shallow. The growth may be as rich in Br as the element is at 0 K, and isn't limited by the hot gas.", "The remaining notes are on the crystal's structure and ground state.", "The gap of a halide in r²SCAN+rVV10 is typically 25 to 35% too narrow, by our tests."], "caution": "Some of these results are doubtful; see the notes after them.", "values": {"host_band_gap_eV": 3.32, "p_type_limit_above_valence_band_eV": null, "n_type_limit_below_conduction_band_eV": 0.66, "growth_for_these_limits": "the best for each doping"}, "structure": {"cell": {"a": 8.469, "c": 10.733}, "sites": [["K", "2c", 0, 0, 0.2379], ["K", "2d", "1/3", "2/3", 0.3714], ["In", "2d", "1/3", "2/3", 0.7428], ["In", "2d", "1/3", "2/3", 0.997], ["Br", "6g", 0.086, 0.3898, 0.1243], ["Br", "6g", 0.0956, 0.3811, 0.6193]], "relaxed_in": "r²SCAN+rVV10", "starting_structure": "a calculated one from the Materials Project"}, "ground_state": {"method": "r²SCAN+rVV10", "program": "our DFT code", "energy_above_hull_meV_per_atom": 0, "magnetic_order": "none"}, "notes_on_the_results": {"notes": ["Aligned by the mean electrostatic potential, HSE06's valence-band top lies 0.30 eV below r²SCAN+rVV10's, and its conduction-band bottom 0.24 eV above r²SCAN+rVV10's, whose gap is 2.79 eV with the supercell's settings. The chemical potentials are bounded by the crystal's competing phases, calculated in our DFT code with r²SCAN+rVV10 at 0 K. Any lower form of its own formula is ignored.", "p-type limit: not settled, since the whole cell rearranged around one form of In on K (2+), which might pin first. The structures that did settle put it at 1.31 eV or more, counted from the valence-band top into the gap. With the Fermi level at that value, interstitial K (+) costs nothing. This is with chemical potentials, counted from the elements at 0 K, of −2.89 eV for K, −0.62 eV for In and −1.14 eV for Br, in equilibrium with solid KInBr₄ from the Materials Project and solid InBr₃ from the Materials Project.", "In that growth, with the Fermi level at the valence-band top, the formation energies, in the order in which the donors would pin it, are −1.31 eV for interstitial K (+), −1.04 eV for interstitial In (+), −0.96 eV for the Br vacancy (+), −1.85 eV for K on Br (2+), −1.73 eV for In on Br (2+), −0.86 eV for In on K (2+), −0.17 eV for In on K (+, spin 1/2), 0.36 eV for interstitial Br (+), 0.44 eV for K on Br (+, spin 1/2), 1.13 eV for Br on K (2+) and 1.43 eV for Br on K (+, spin 1/2). For the In vacancy (+), the In vacancy (3+), the Br vacancy (3+), the In₂ vacancy (2+), the In₂ vacancy (4+), interstitial In (3+), interstitial In (2+), interstitial Br (3+), K on In (2+), K on In (4+), K on Br (4+), In on K (4+), In on Br (4+), In on Br (3+), In on Br (+), a lower form of Br on K (2+), Br on K (4+), Br on In (2+) and Br on In (4+) there is only a rough estimate from PBEsol, by which each would pin the Fermi level later. Interstitial K (+) has 6 Br at 3.19 Å, and 2 K atoms have moved 1.5 Å away from it.", "n-type limit: 0.66 eV, counted from the conduction-band bottom into the gap. With the Fermi level there, the K vacancy (−) costs nothing. This is in the growth that favours n-type doping most, with chemical potentials, counted from the elements at 0 K, of −2.48 eV for K, −0.01 eV for In and −1.48 eV for Br, in equilibrium with solid InBr from the Materials Project and solid KBr from the Materials Project.", "In that growth, with the Fermi level at the conduction-band bottom, the formation energies, in the order in which the acceptors would pin it, are −0.66 eV for the K vacancy (−), −0.31 eV for Br on K (2−), −0.36 eV for the In vacancy (3−), −0.18 eV for K on In (2−), −0.02 eV for the Br vacancy (3−), 0.05 eV for the Br vacancy (−), 0.19 eV for the Br vacancy (2−, spin 1/2), 0.26 eV for the In vacancy (2−, spin 1/2), 0.42 eV for Br on In (2−), 0.40 eV for interstitial Br (−), 1.01 eV for interstitial In (2−, spin 1/2), 0.89 eV for K on In (−, spin 1/2), 0.91 eV for interstitial In (−), 1.27 eV for the In vacancy (−), 1.38 eV for Br on K (−, spin 1/2) and 2.51 eV for Br on In (−, spin 1/2). Where a defect costs more at a greater charge, by these energies it never takes that charge with the Fermi level in the gap. For a lower form of the In vacancy (−), the In₂ vacancy (2−), the In₂ vacancy (4−), the In₂ vacancy (6−), interstitial In (3−), interstitial Br (3−), interstitial Br (2−), K on In (4−), K on Br (2−), K on Br (4−), In on Br (2−), Br on K (4−) and Br on In (4−) there is only a rough estimate from PBEsol, by which each would pin the Fermi level later. Around the K vacancy (−), its 6 nearest Br (at first 3.24 to 3.29 Å away) move about 0.05 Å inwards.", "HSE06 often falls short in a gap this wide. DD-RSH-CAM, a hybrid whose exact exchange follows the crystal's screening in r²SCAN, puts the band edges 4.7 eV apart, by our DFT code and without spin–orbit coupling. With its edges in place of HSE06's, the same defects would give an n-type limit of 1.29 eV. In our tests on four oxides and nitrides, published n-type limits lay within about 0.2 eV of DD-RSH-CAM's, and three p-type ones between the two hybrids'.", "In on K (2−), In on K (−) and In on Br (4−) are left out, since each doesn't hold that charge here, and gives electrons to the conduction band or to distant atoms. Whether a defect holds a charge was tested only in PBEsol or r²SCAN, so a state that is left out might be held with the Fermi level between r²SCAN's band edge and HSE06's."]}, "run_times": {"this_property": ["Our DFT code, r²SCAN single point (20 atoms, 18 k-points): 10 s on 4 vCPUs (AMD EPYC).", "Our DFT code, r²SCAN single point (20 atoms, 72 k-points): 9 s on 16 vCPUs (AMD EPYC).", "Our DFT code, r²SCAN single point with band energies, 2 runs (20 atoms, 18 k-points): 9 s (bands at 14 k-points) and 15 s (bands at 37 k-points) on 16 vCPUs (AMD EPYC).", "Our DFT code, r²SCAN single point with band energies (20 atoms, 18 k-points, bands at 7 k-points): 14 s on 4 vCPUs (AMD EPYC).", "Our DFT code, HSE06 single point (20 atoms, 18 k-points): 53 s on 32 vCPUs (AMD EPYC).", "Our DFT code, r²SCAN single point with band energies (20 atoms, 36 k-points, bands at 4 k-points): 13 s on 4 vCPUs (AMD EPYC).", "Our DFT code, r²SCAN DFPT Γ-point phonons, permittivity and Born charges with their ground state (20 atoms, 24 k-points, further k-points of its own for the field's response): 55 s on 16 vCPUs (AMD EPYC).", "pydefect, finite-size charge corrections, 185 runs: 2 to 4 s each on 4 vCPUs, summing to 6.8 min.", "Our DFT code, r²SCAN DFPT permittivity and Born charges with their ground state (20 atoms, 24 k-points, further k-points of its own for the field's response): 21 s on 16 vCPUs (AMD EPYC).", "Our DFT code, RPA@r²SCAN dielectric matrix at one q-point with its ground state (20 atoms, 1 k-point, 2,781 empty bands, 100 eV screening cutoff): 73 s on 16 vCPUs (AMD EPYC).", "Our DFT code, DD-RSH-CAM single point (20 atoms, 18 k-points): 2.0 min on 32 vCPUs (Intel Xeon).", "Its runs, timed or not, include those on the perfect crystal, and any on an element, but not those behind its hull of competing phases."]}}